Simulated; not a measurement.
{"formula": "Sc2Ni12As7", "space_group": "P-6", "property": "relaxed structure and formation energy", "method": {"name": "r²SCAN", "program": "dft", "known_error": "On compounds other than oxides and halides in our tests, it missed measured formation enthalpies by 0.06 eV per atom and volumes by 1.6% on average. Its competing phases and elements may have used any of our builds. Put on one zero, their energies agreed within 0.13 meV per atom in nine of ten, but about one magnetic run in fifty ended in another state."}, "notes": ["A learned potential took the relaxation's first steps, and DFT finished it. No distortion of lower symmetry was looked for, except any that an order of spins or orbitals brings, so the crystal may be unstable against one.", "The hull is built from a list of measured and predicted phases of these elements, in the same method. Most of those were relaxed by a learned potential and then loosely by DFT, which in a few left the potential's cell as it was.", "In our tests the cohesive energies of 22 transition metals missed by 0.4 eV per atom on average, and a compound carries its elements' errors in proportion.", "The states at the Fermi level are averaged over about 0.1 eV.", "A label such as Sc1 counts that element's sites, in the structure's order.", "The formation energy is relative to hcp Sc (ferromagnetic in r²SCAN, unlike the real metal; the moments lower that metal by about 40 meV per Sc atom), ferromagnetic fcc Ni and black As (not its usual form).", "Our list of phases has no other structure of this formula, so none was compared."], "structure": {"cell": {"a": 9.255, "c": 3.708}, "sites": [["Sc", "1a", 0, 0, 0], ["Sc", "1d", "1/3", "2/3", 0.5], ["Ni", "3j", 0.1042, 0.3921, 0], ["Ni", "3j", 0.3869, 0.2082, 0], ["Ni", "3k", 0.046, 0.7622, 0.5], ["Ni", "3k", 0.5451, 0.117, 0.5], ["As", "1e", "2/3", "1/3", 0], ["As", "3j", 0.0773, 0.6222, 0], ["As", "3k", 0.253, 0.0369, 0.5]], "relaxed_in": "r²SCAN", "before_relaxation": {"source": "a guess, made by putting other elements into another crystal's structure, and relaxing or resizing it with learned potentials", "space_group": "P-6", "cell": {"a": 9.24, "c": 3.727}, "sites": [["Sc", "1a", 0, 0, 0], ["Sc", "1d", "1/3", "2/3", 0.5], ["Ni", "3j", 0.1039, 0.3917, 0], ["Ni", "3j", 0.3865, 0.208, 0], ["Ni", "3k", 0.0461, 0.7625, 0.5], ["Ni", "3k", 0.5464, 0.1163, 0.5], ["As", "1e", "2/3", "1/3", 0], ["As", "3j", 0.0777, 0.6227, 0], ["As", "3k", 0.2541, 0.0373, 0.5]]}}, "values": {"formation_energy_eV_per_atom": -0.513, "energy_above_hull_meV_per_atom": 0, "cohesive_energy_eV_per_atom": 4.51, "band_gap_eV": 0.0, "states_at_fermi_level_per_eV_per_atom": 0.58, "unenhanced_sommerfeld_coefficient_mJ_per_K2_per_mol_of_atoms": 1.37, "density_g_per_cm3": 7.96, "volume_Å3_per_atom": 13.1, "magnetic_order": "none", "dimensions_of_bonding": 3, "is_polar": false, "nearest_neighbours_Å": {"Ni–As": 2.25, "Sc–As": 2.87}, "neighbours": {"Sc1": "6 As at 2.87 Å and 12 Ni (6 at 3.07, 3 at 3.10 and 3 at 3.26 Å) [ScAs₆ trigonal prism]", "Sc2": "6 As at 2.87 Å and 9 Ni (6 at 3.00 and 3 at 3.19 Å) [ScAs₆ trigonal prism]", "Ni1 and Ni3": "4 As at 2.26 to 2.38 Å, 5 Ni at 2.56 to 2.90 Å and 3 Sc at 3.00 to 3.26 Å [NiAs₄ tetrahedron, angles 102 to 113°]", "Ni2": "4 As (1 at 2.25, 1 at 2.33 and 2 at 2.35 Å), 7 Ni at 2.56 to 2.77 Å and 1 Sc at 3.10 Å [NiAs₄ tetrahedron, angles 95 to 116°]", "Ni4": "5 As (1 at 2.42, 2 at 2.54 and 2 at 2.58 Å) and 9 Ni at 2.68 to 3.01 Å", "As1": "9 Ni (3 at 2.25 and 6 at 2.54 Å)", "As2": "7 Ni at 2.26 to 2.58 Å and 2 Sc at 2.87 Å", "As3": "7 Ni at 2.29 to 2.42 Å and 2 Sc at 2.87 Å"}, "shortest_distances_of_other_pairs_Å": {"Sc–Sc": 3.71}, "lowest_mixture_of_other_formulas": [{"formula": "ScNi4As2", "space_group": "P4_2/mnm", "share_of_atoms": 0.651, "formation_energy_eV_per_atom": -0.608, "structure_is_from": "the Materials Project"}, {"formula": "Ni11As8", "space_group": "P4_12_12", "share_of_atoms": 0.345, "formation_energy_eV_per_atom": -0.309, "structure_is_from": "the Materials Project"}, {"formula": "ScAs", "space_group": "Fm-3m", "share_of_atoms": 0.004, "formation_energy_eV_per_atom": -1.593, "structure_is_from": "the Materials Project"}], "energy_above_that_mixture_meV_per_atom": -4}, "notes_on_the_results": {"notes": ["Through its 6 As, each Sc shares faces with 2 Sc, edges with 12 Ni, and corners with 18 Ni. Through their 4 As, Ni1 and Ni3 each share edges with 3 Sc and 5 Ni, and corners with 2 Sc and 14 Ni (Ni–As–Ni 102 to 144°). Through its 4 As, Ni2 shares edges with 1 Sc and 7 Ni, and corners with 4 Sc and 12 Ni (Ni–As–Ni 104 to 144°). Through its 5 As, Ni4 shares edges with 1 Sc and 11 Ni, and corners with 4 Sc and 12 Ni (Ni–As–Ni 108 to 140°).", "The relaxed crystal is itself among the listed phases, one built by analogy with a form of Lu₂Ni₁₂As₇.", "No lower state came from starting with parallel or opposed spins."]}, "run_times": {"relaxation_and_ground_state": ["The learned potential PET-OMat, first guess at the structure, which DFT may not use (21 atoms): 10 s on 4 vCPUs (Intel Xeon).", "r²SCAN single point, 2 runs (21 atoms): 36 s (160 k-points, light settings) and 96 s (54 k-points, spin-polarised) on 4 vCPUs (Intel Xeon).", "r²SCAN single point, 14 runs: from 14 s to 83 s (both of those: 21 atoms, 160 k-points, spin-polarised, light settings) on 16 vCPUs, summing to 8.6 min.", "r²SCAN relaxation (21 atoms, 160 k-points, 5 steps): 44 s on 16 vCPUs (Intel Xeon).", "r²SCAN single point with band energies (21 atoms, 275 k-points, bands at 118 k-points): 30 s on 16 vCPUs (Intel Xeon).", "Together these used 2.8 vCPU-hours."]}}